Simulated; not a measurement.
{"formula": "BaAu2P4", "space_group": "Fddd", "property": "lattice thermal conductivity", "of": {"temperature_K": 300}, "method": {"name": "the phonons' Boltzmann equation with three-phonon, four-phonon and isotope scattering, and wave-like tunnelling between branches, on forces from r²SCAN", "program": "The DFT code, phono3py 4.13 and FourPhonon 1.3, with our own scripts for the force constants", "known_error": "In our test of r²SCAN near 300 K on 44 crystals that are bonded in three dimensions, it lay typically 13% above single crystals' measured values and 50% above polycrystals', and one in ten was off by a factor of 2."}, "notes": ["The conductivity is a mean over directions, for the perfect lattice as it is at 0 K, whether or not that survives to this temperature.", "The force constants were fitted to the forces in 100 randomly displaced supercells, with Born charges found by perturbation theory with r²SCAN.", "The strongest bonds set the cubic forces' share, which says little of a loosely held atom.", "The carriers' medians are weighted by the heat that each mode carries, and that of the free path needn't be the product of the other two. These medians follow whichever modes still carry the heat, so more scattering can raise them.", "The carriers' speed along a direction is only its part that way, and the figures that name no direction are of the mean.", "Branches are counted from the lowest at each wavevector.", "The phonons' mesh has 540 wavevectors, and a listed mode's share of the heat is that of all its equivalent wavevectors together. The modes nearest Γ also stand for the longer waves that the mesh misses, so their shares, and those of the lowest frequencies, depend on the mesh.", "Tunnelling between branches is in the conductivity, and is left out of the shares of the heat and of the medians.", "The grains' walls are taken to scatter every phonon. The values by axis within one grain have the bulk crystal's tunnelling.", "Wavevectors q are in the reciprocal axes of the conventional cell.", "The values leave out spin–orbit coupling."], "caution": "The crystal's structure or ground state is in some doubt; see the notes after the results.", "structure": {"origin_choice": 2, "cell": {"a": 6.456, "b": 9.061, "c": 22.313}, "sites": [["Ba", "8a", 0.125, 0.125, 0.125], ["Au", "16g", 0.125, 0.125, 0.2892], ["P", "32h", 0.0638, 0.0116, 0.546]], "relaxed_in": "r²SCAN", "starting_structure": "a measured one from the Crystallography Open Database"}, "values": {"conductivity_W_per_m_K": 3.1, "conductivity_by_axis_W_per_m_K": {"a": 4.2, "b": 4.3, "c": 0.69}, "isotopically_pure_conductivity_W_per_m_K": 3.1, "conductivity_in_100_nm_grains_W_per_m_K": 2.7, "conductivity_by_axis_within_one_100_nm_grain_W_per_m_K": {"a": 3.8, "b": 3.9, "c": 0.48}, "frequency_below_which_heat_is_carried_in_100_nm_grains_cm-1": {"50%": 110, "90%": 230}, "percent_of_heat_by_the_lowest_three_branches_in_100_nm_grains": 18, "lattice_thermal_diffusivity_mm2_per_s": 1.9, "isochoric_heat_capacity_MJ_per_m3_K": 1.59, "heat_carriers": {"median_free_path_nm": 9.7, "median_speed_km_per_s": 1.7, "median_lifetime_ps": 4.8, "percent_of_heat_capacity_that_carries_half_the_heat": 7.9}, "heat_carriers_along_the_best_direction": {"median_speed_km_per_s": 1.6, "median_lifetime_ps": 4.7, "percent_of_heat_capacity_that_carries_half_the_heat": 4.4}, "heat_carriers_along_the_worst_direction": {"median_speed_km_per_s": 1.1, "median_lifetime_ps": 18, "percent_of_heat_capacity_that_carries_half_the_heat": 0.16}, "frequency_below_which_heat_is_carried_cm-1": {"50%": 104, "90%": 230}, "percent_of_heat_by_frequency_cm-1": {"0 to 25": 14, "25 to 50": 16, "50 to 75": 9, "75 to 100": 8, "100 to 125": 12, "125 to 150": 7, "150 to 175": 6, "175 to 200": 7, "200 to 225": 10, "225 to 250": 7, "over 250": 4}, "percent_of_heat_by_branch": {"1": 7, "2": 8, "3": 7, "4": 4, "5": 3, "6": 2, "7 to 42": 70}, "modes_that_carry_the_most_heat": [{"branch": 3, "at": "q = (0, 0, 1/3)", "equivalent_wavevectors": 2, "frequency_cm-1": 13, "speed_km_per_s": 2.6, "lifetime_ps": 100, "percent_of_heat": 1.7}, {"branch": 1, "at": "q = (1/9, 1/5, 1/3)", "equivalent_wavevectors": 8, "frequency_cm-1": 13, "speed_km_per_s": 1.7, "lifetime_ps": 29, "percent_of_heat": 0.8}, {"branch": 1, "at": "q = (0, 1/5, 1/3)", "equivalent_wavevectors": 4, "frequency_cm-1": 13, "speed_km_per_s": 1.7, "lifetime_ps": 44, "percent_of_heat": 0.8}, {"branch": 2, "at": "q = (1/9, 1/5, 1/3)", "equivalent_wavevectors": 8, "frequency_cm-1": 16, "speed_km_per_s": 1.7, "lifetime_ps": 23, "percent_of_heat": 0.7}, {"branch": 3, "at": "q = (0, 1/5, 0)", "equivalent_wavevectors": 2, "frequency_cm-1": 23, "speed_km_per_s": 2.7, "lifetime_ps": 22, "percent_of_heat": 0.7}, {"branch": 2, "at": "q = (1/9, 1/5, 0)", "equivalent_wavevectors": 4, "frequency_cm-1": 12, "speed_km_per_s": 1.7, "lifetime_ps": 40, "percent_of_heat": 0.7}, {"branch": 1, "at": "q = (1/9, 0, 1/3)", "equivalent_wavevectors": 4, "frequency_cm-1": 12, "speed_km_per_s": 1.6, "lifetime_ps": 47, "percent_of_heat": 0.6}, {"branch": 2, "at": "q = (1/9, 2/5, 1/3)", "equivalent_wavevectors": 8, "frequency_cm-1": 28, "speed_km_per_s": 2.3, "lifetime_ps": 13, "percent_of_heat": 0.6}], "heat_capacity_weighted_anharmonic_linewidth_percent_of_frequency": 1.2, "cubic_forces_at_classical_thermal_displacements_percent_of_harmonic": 18, "four_phonon_percent_of_heat_carrying_phonons_scattering": 12, "tunnelling_percent_of_conductivity": 8}, "ground_state": {"method": "r²SCAN", "program": "dft", "energy_above_hull_meV_per_atom": 0, "magnetic_order": "none"}, "notes_on_the_results": {"notes": ["The conductivity would be 15% higher without four-phonon scattering, and 2% lower in the relaxation-time approximation.", "Our own correction for the longest sound waves, which phono3py's mesh samples poorly, gives 3% of the conductivity.", "Tunnelling isn't calculated again for the mean values without four-phonon scattering, with one isotope of each element and in grains, but is held at 0.26 W/(m K).", "By the fitted force constants, the lowest optical mode at Γ is 21 cm⁻¹, moving the atoms mostly along b, with 67% of its kinetic energy on Au and 25% on P; and the lowest mode of the waves that double the cell, at the zone-boundary point q = (0, 0, 1), is 12 cm⁻¹, moving the atoms mostly along b, with 56% of its kinetic energy on Au, 25% on Ba and 19% on P. Under 40 cm⁻¹ the fit can be off by tens of cm⁻¹, and can hide a weak instability.", "A separate calculation of its harmonic spectrum, by frozen waves, found no imaginary mode at its own wavevectors.", "The remaining notes are on the crystal's structure and ground state.", "In r²SCAN, a gap as narrow as this crystal's is often half the real one, or less."]}, "run_times": {"this_property": ["Drawing of randomly displaced supercells: 2 s on 4 vCPUs (AMD EPYC).", "r²SCAN single point, 102 runs: from 10 s (42 atoms, 2×2×2 k-mesh) to 41 s (70 atoms, 12 k-points) on 16 vCPUs (AMD EPYC), summing to 33 min.", "r²SCAN single point, 2 runs (42 atoms, 6 k-points): 32 to 33 s each on 4 vCPUs (AMD EPYC).", "r²SCAN DFPT permittivity and Born charges with their ground state (14 atoms, 96 k-points, 280-point k-mesh for the density and further k-points of its own for the field's response): 66 s on 16 vCPUs (AMD EPYC).", "phono3py and FourPhonon, phonon Boltzmann transport with three-phonon scattering and randomly sampled four-phonon processes, after a fit of force constants to given forces (14 atoms, 540 three-phonon q-points): 3.7 min on 16 vCPUs (Intel Xeon).", "Together these used 10 vCPU-hours."]}}